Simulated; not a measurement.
{"formula": "K3LaF7", "space_group": "Cm", "property": "band gap", "method": {"name": "HSE06, without phonons or spin–orbit coupling", "program": "dft", "known_error": "In our tests HSE06 and r²SCAN disagreed on which magnets are half-metals, as on Co₂MnSi and Co₂FeSi, and we have no test of one spin's gap against measurement."}, "notes": ["HSE06 exaggerates a metal's splitting of the spins, and can make a half-metal of one that really has no such gap, or no moments.", "The calculation keeps the crystal's symmetry, so it could miss a gap that needs orbitals or charges to order, or atoms to pair.", "The remaining notes are on the crystal's structure and ground state.", "r²SCAN can give a metal moments that are too large, or that the real one lacks, and can choose the wrong order."], "caution": "The crystal's structure or ground state is in some doubt; see the notes after the results.", "values": {"band_gap_eV": 0.0, "gap_of_one_spin_eV": 8.64, "sizes_of_the_largest_moments_within_atomic_spheres_μB": {"F": 0.28}}, "structure": {"cell": {"a": 9.296, "b": 8.895, "c": 6.857, "beta": 132.21}, "sites": [["K", "2a", 0, 0, 0], ["K", "4b", 0.0089, 0.2728, 0.5643], ["La", "2a", 0.5617, 0, 0.1194], ["F", "2a", 0.3696, 0, 0.2221], ["F", "2a", 0.6738, 0, 0.902], ["F", "2a", 0.8814, 0, 0.5135], ["F", "4b", 0.1241, 0.2456, 0.295], ["F", "4b", 0.3763, 0.2072, 0.8141]], "relaxed_in": "r²SCAN", "starting_structure": "a calculated one from the Alexandria database"}, "ground_state": {"method": "r²SCAN", "program": "dft", "energy_above_hull_meV_per_atom": 89, "band_gap_eV": 0.0, "magnetic_order": "ferromagnetic", "kind_of_order_is_decided_in_this_method": false}, "notes_on_the_results": {"notes": ["The bands touch, cross or nearly do, so any gap is under 0.05 eV.", "The band edges aren't followed once the gap has closed, so how far the bands overlap or have crossed is unknown.", "It is a half-metal in HSE06: the majority spin has a gap of 8.64 eV, with the Fermi level about 1.5 eV above the gap's lower edge.", "In r²SCAN it is a half-metal too.", "The remaining notes are on the crystal's structure and ground state.", "The magnetic order is undecided, since the lowest states are too close to rank with confidence.", "The crystal's carriers and moments are those of holes in its anions' p bands. A functional without exact exchange spreads such holes too far, and so can a hybrid on the same symmetric structure. A real crystal would probably trap them, on single anions or in bonds between two, and not be a magnetic metal."]}, "run_times": {"this_property": ["HSE06 single point with band energies (11 atoms, 75 k-points, bands at 6 k-points, spin-polarised): 59 s on 16 vCPUs (Intel Xeon)."]}}